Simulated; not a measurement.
{"formula": "RbDy2CuSe4", "space_group": "Cmcm", "property": "infrared spectrum", "method": {"name": "r²SCAN+rVV10, from the harmonic vibrations at Γ and the Born charges, with the response to a field in r²SCAN", "program": "our DFT code", "known_error": "In our tests of r²SCAN on 200 measured infrared and Raman lines of 41 crystals, half of the frequencies were within 1.6% and nine in ten within 7%, soft ones worst, but no intensity was compared with a measurement; none of those tests used our PAW files with 4f in the core."}, "notes": ["By symmetry, the optical modes are 7Ag + 5B1g + 2B2g + 7B3g, seen in Raman spectra alone; 8B1u + 8B2u + 5B3u, seen in infrared spectra alone; and 3Au, seen in neither.", "Only a few kinds of bond are examined in naming a mode's motion, so it may also stretch others.", "The lines are at their harmonic, transverse frequencies. Stability away from Γ wasn't calculated. Intensities are areas, averaged over directions and for a mole of the formula as it's written. A relative one has the largest as 100, and is null where symmetry forbids the line. Brackets give the direction of the field that is absorbed. Only the main shares of the kinetic energy are given.", "The remaining notes are on the crystal's structure and ground state.", "Dy is calculated as trivalent, with its 4f electrons held in the core, so their moment and levels are left out. Its PAW file is pslibrary's, regenerated with an added f projector that was set by agreement with VASP.", "r²SCAN+rVV10 puts Cu's and Ag's filled d levels too high, so such a compound's gap is typically 0.6 to 1.1 eV too narrow, and can close."], "caution": "Some of these results are doubtful; see the notes after them.", "values": {"infrared_active_lines": 21, "strongest_line_cm-1": 124, "its_intensity_km_per_mol": 373, "total_intensity_km_per_mol": 1630, "highest_polar_longitudinal_frequency_cm-1": 217, "lines": [{"frequency_cm-1": 28, "symmetry": "B1u (∥ c)", "relative_intensity": 1, "raman_active": false, "kinetic_energy": "Dy 45%, Se 40%"}, {"frequency_cm-1": 39, "symmetry": "Au", "relative_intensity": null, "raman_active": false, "kinetic_energy": "Dy 65%, Se 35%"}, {"frequency_cm-1": 49, "symmetry": "B1g", "relative_intensity": null, "raman_active": true, "kinetic_energy": "Se 33%, Cu 29%, Rb 20%"}, {"frequency_cm-1": 62, "symmetry": "B3u (∥ a)", "relative_intensity": 2, "raman_active": false, "kinetic_energy": "Cu 43%, Se 31%, Dy 20%"}, {"frequency_cm-1": 62, "symmetry": "Ag", "relative_intensity": null, "raman_active": true, "kinetic_energy": "Se 35%, Rb 35%, Cu 19%"}, {"frequency_cm-1": 64, "symmetry": "B2g", "relative_intensity": null, "raman_active": true, "kinetic_energy": "Dy 84%, Se 16%"}, {"frequency_cm-1": 65, "symmetry": "B1g", "relative_intensity": null, "raman_active": true, "kinetic_energy": "Dy 57%, Cu 23%, Se 20%"}, {"frequency_cm-1": 65, "symmetry": "B3g", "relative_intensity": null, "raman_active": true, "kinetic_energy": "Rb 55%, Dy 33%"}, {"frequency_cm-1": 70, "symmetry": "B2u (∥ b)", "relative_intensity": 2, "raman_active": false, "kinetic_energy": "Se 74%, Dy 24%"}, {"frequency_cm-1": 74, "symmetry": "B2u (∥ b)", "relative_intensity": 0, "raman_active": false, "kinetic_energy": "Se 58%, Cu 19%, Dy 18%"}, {"frequency_cm-1": 77, "symmetry": "B3g", "relative_intensity": null, "raman_active": true, "kinetic_energy": "Dy 50%, Rb 31%, Se 17%"}, {"frequency_cm-1": 77, "symmetry": "B1u (∥ c)", "relative_intensity": 9, "raman_active": false, "kinetic_energy": "Se 63%, Dy 20%, Rb 16%"}, {"frequency_cm-1": 83, "symmetry": "B1u (∥ c)", "relative_intensity": 0, "raman_active": false, "kinetic_energy": "Rb 57%, Se 27%"}, {"frequency_cm-1": 96, "symmetry": "B3u (∥ a)", "relative_intensity": 0, "raman_active": false, "kinetic_energy": "Rb 75%"}, {"frequency_cm-1": 96, "symmetry": "B1g", "relative_intensity": null, "raman_active": true, "kinetic_energy": "Rb 74%"}, {"frequency_cm-1": 98, "symmetry": "Ag", "relative_intensity": null, "raman_active": true, "kinetic_energy": "Dy 49%, Cu 34%"}, {"frequency_cm-1": 99, "symmetry": "B3g", "relative_intensity": null, "raman_active": true, "kinetic_energy": "Cu 70%, Se 25%"}, {"frequency_cm-1": 102, "symmetry": "B2u (∥ b)", "relative_intensity": 0, "raman_active": false, "kinetic_energy": "Rb 51%, Dy 34%"}, {"frequency_cm-1": 105, "symmetry": "B1u (∥ c)", "relative_intensity": 11, "raman_active": false, "kinetic_energy": "Cu 57%, Dy 27%"}, {"frequency_cm-1": 108, "symmetry": "Ag", "relative_intensity": null, "raman_active": true, "kinetic_energy": "Dy 67%, Se 24%"}, {"frequency_cm-1": 109, "symmetry": "B3g", "relative_intensity": null, "raman_active": true, "kinetic_energy": "Dy 56%, Se 29%"}, {"frequency_cm-1": 119, "symmetry": "B2u (∥ b)", "relative_intensity": 29, "raman_active": false, "kinetic_energy": "Cu 33%, Dy 28%, Rb 28%"}, {"frequency_cm-1": 123, "symmetry": "Ag", "relative_intensity": null, "raman_active": true, "kinetic_energy": "Rb 55%, Dy 27%, Se 16%"}, {"frequency_cm-1": 124, "symmetry": "Au", "relative_intensity": null, "raman_active": false, "kinetic_energy": "Se 79%, Dy 21%"}, {"frequency_cm-1": 124, "symmetry": "B3u (∥ a)", "relative_intensity": 100, "raman_active": false, "kinetic_energy": "Se 80%, Dy 19%"}, {"frequency_cm-1": 141, "symmetry": "Au", "relative_intensity": null, "raman_active": false, "kinetic_energy": "Se 86%"}, {"frequency_cm-1": 144, "symmetry": "B3u (∥ a)", "relative_intensity": 48, "raman_active": false, "kinetic_energy": "Se 81%"}, {"frequency_cm-1": 147, "symmetry": "B2g", "relative_intensity": null, "raman_active": true, "kinetic_energy": "Se 84%, Dy 16%"}, {"frequency_cm-1": 149, "symmetry": "B1g", "relative_intensity": null, "raman_active": true, "kinetic_energy": "Se 80%"}, {"frequency_cm-1": 151, "symmetry": "B1u (∥ c)", "relative_intensity": 33, "raman_active": false, "kinetic_energy": "Se 62%, Dy 37%"}, {"frequency_cm-1": 157, "symmetry": "B2u (∥ b)", "relative_intensity": 77, "raman_active": false, "kinetic_energy": "Se 66%, Dy 20%"}, {"frequency_cm-1": 159, "symmetry": "B1u (∥ c)", "relative_intensity": 2, "raman_active": false, "kinetic_energy": "Se 96%"}, {"frequency_cm-1": 165, "symmetry": "B1u (∥ c)", "relative_intensity": 100, "raman_active": false, "kinetic_energy": "Se 69%, Dy 18%"}, {"frequency_cm-1": 171, "symmetry": "B2u (∥ b)", "relative_intensity": 10, "raman_active": false, "kinetic_energy": "Se 85%"}, {"frequency_cm-1": 172, "symmetry": "B3g", "relative_intensity": null, "raman_active": true, "kinetic_energy": "Se 57%, Dy 40%"}, {"frequency_cm-1": 174, "symmetry": "Ag", "relative_intensity": null, "raman_active": true, "kinetic_energy": "Se 70%, Dy 24%"}, {"frequency_cm-1": 178, "symmetry": "B2u (∥ b)", "relative_intensity": 0, "raman_active": false, "kinetic_energy": "Se 78%"}, {"frequency_cm-1": 182, "symmetry": "Ag", "relative_intensity": null, "raman_active": true, "kinetic_energy": "Se 52%, Cu 26%, Dy 21%", "motion": "stretches Cu–Se"}, {"frequency_cm-1": 188, "symmetry": "B3u (∥ a)", "relative_intensity": 7, "raman_active": false, "kinetic_energy": "Se 64%, Cu 35%", "motion": "stretches Cu–Se"}, {"frequency_cm-1": 189, "symmetry": "B1g", "relative_intensity": null, "raman_active": true, "kinetic_energy": "Se 64%, Cu 35%", "motion": "stretches Cu–Se"}, {"frequency_cm-1": 196, "symmetry": "B3g", "relative_intensity": null, "raman_active": true, "kinetic_energy": "Se 82%, Dy 17%"}, {"frequency_cm-1": 197, "symmetry": "B3g", "relative_intensity": null, "raman_active": true, "kinetic_energy": "Se 79%, Cu 20%", "motion": "stretches Cu–Se"}, {"frequency_cm-1": 198, "symmetry": "Ag", "relative_intensity": null, "raman_active": true, "kinetic_energy": "Se 92%", "motion": "stretches Cu–Se"}, {"frequency_cm-1": 203, "symmetry": "B1u (∥ c)", "relative_intensity": 0, "raman_active": false, "kinetic_energy": "Se 88%", "motion": "stretches Cu–Se"}, {"frequency_cm-1": 212, "symmetry": "B2u (∥ b)", "relative_intensity": 4, "raman_active": false, "kinetic_energy": "Se 73%, Dy 18%", "motion": "stretches Cu–Se"}]}, "structure": {"cell": {"a": 4.098, "b": 14.102, "c": 14.247}, "sites": [["Rb", "4c", 0, 0.1102, 0.25], ["Dy", "8f", 0, 0.3657, 0.0635], ["Cu", "4c", 0, 0.837, 0.25], ["Se", "4a", 0, 0, 0], ["Se", "4c", 0, 0.4302, 0.25], ["Se", "8f", 0, 0.2632, 0.6102]], "relaxed_in": "r²SCAN+rVV10", "starting_structure": "a measured one from the Crystallography Open Database"}, "ground_state": {"method": "r²SCAN+rVV10", "program": "our DFT code", "energy_above_hull_meV_per_atom": 0, "magnetic_order_without_4f_moments": "none"}, "notes_on_the_results": {"notes": ["The second strongest line, at 165 cm⁻¹, is 100% as strong as the strongest, so a small error could make them change places.", "The Born charges, as means over directions and each element's atoms, are 1.22 for Rb, 4.02 for Dy, 0.47 for Cu and −2.43 for Se. A line's dipole needn't follow from the mean Born charges, since their principal values run from −3.68 to −1.22 for Se."]}, "run_times": {"this_property": ["Our DFT code, r²SCAN+rVV10 finite-difference Γ-point phonons with their ground state (16 atoms, 80 k-points): 19 min on 16 vCPUs (Intel Xeon).", "Our DFT code, r²SCAN DFPT permittivity and Born charges with their ground state (16 atoms, 80 k-points, 384-point k-mesh for the field's response in a reduced basis): 12 min on 16 vCPUs (AMD EPYC).", "Together these used 8.1 vCPU-hours."]}}